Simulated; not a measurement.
{"formula": "Cu2Cr3NbS8", "space_group": "C2", "property": "Bader charges", "method": {"name": "r²SCAN, with Bader's analysis of the density", "program": "our DFT code", "known_error": "In our tests on over 100 crystals, our DFT code's and VASP's mean charges of an element differed by 0.01 e in the median, and by about 0.3 e at most, in perchlorates, where our DFT code's match a calculation with all the electrons."}, "notes": ["A Bader charge is not an oxidation state: in a salt it's usually smaller, and in an alloy it also counts how the atoms share the space.", "Our own script averages the atoms' charges, and gives any maximum of the density on a bond between two like atoms of a non-metal or metalloid to those atoms.", "Electrons between the atoms, as in an electride, count as an atom's unless the density has a maximum there.", "The remaining notes are on the crystal's structure and ground state.", "r²SCAN can give a metal moments that are too large, or that the real one lacks, and can choose the wrong order."], "caution": "The crystal's structure or ground state is in some doubt; see the notes after the results.", "values": {"mean_charges_e": {"Cu": 0.62, "Cr": 1.4, "Nb": 2.04, "S": -0.93}, "mean_basin_volumes_Å3": {"Cu": 13.5, "Cr": 9.7, "Nb": 11.9, "S": 22.2}}, "structure": {"cell": {"a": 11.997, "b": 7.093, "c": 6.973, "beta": 124.09}, "sites": [["Cu", "4c", 0.1265, 0, 0.8746], ["Cr", "2a", 0, 0.4903, 0], ["Cr", "4c", 0.2497, 0.7416, 0.5016], ["Nb", "2b", 0, 0.5104, 0.5], ["S", "4c", 0.004, 0.7371, 0.2479], ["S", "4c", 0.0089, 0.2551, 0.2563], ["S", "4c", 0.241, 0.4936, 0.259], ["S", "4c", 0.2469, 0.4896, 0.7336]], "relaxed_in": "r²SCAN", "starting_structure": "a calculated one from the Materials Project"}, "ground_state": {"method": "r²SCAN", "program": "our DFT code", "energy_above_hull_meV_per_atom": 0, "magnetic_order": "antiferromagnetic"}, "notes_on_the_results": {"notes": ["The remaining notes are on the crystal's structure and ground state.", "The ground state's bands, in r²SCAN, touch or overlap only slightly, and that functional can close a real gap."]}, "run_times": {"this_property": ["Our DFT code, r²SCAN single point with Bader charges (28 atoms, 192 k-points, spin-polarised): 2.5 min on 16 vCPUs (AMD EPYC)."]}}